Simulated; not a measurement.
{"material": "amorphous Ge₅S₅₀Te₄₅", "nominal_atomic_percent": {"Ge": 5.0, "S": 50.0, "Te": 45.0}, "how_its_cells_were_made": "A learned potential (a NEP) cooled 6 melts of about 100 atoms (starting temperature 1200 K) at 0.7 K/ps, under 0.3 GPa, and another, PET-MAD, annealed them. VASP, in r²SCAN+rVV10 without spin, then relaxed each glass's atoms and volume at 0 K. The melts were cooled under a load, which was chosen to bring six trial glasses near their measured densities. So fast a quench leaves more disorder than a real glass has, and the composition may really crystallise or unmix.", "cell": "Number 5 of 5. One cell's values scatter about the glass's.", "atoms_in_the_cell": {"Ge": 5, "S": 50, "Te": 45}, "structure": {"method": "A learned potential's quench, last relaxed in r²SCAN+rVV10 by our DFT code.", "cubic_cell_side_angstrom": 14.551, "positions_angstrom": {"Ge": [[4.05, 8.87, 12.25], [3.1, 0.26, 13.87], [12.96, 3.29, 9.75], [2.18, 10.78, 9.68], [1.22, 3.64, 8.81]], "S": [[1.89, 6.8, 5.38], [5.64, 2.61, 10.2], [8.62, 1.2, 8.75], [4.93, 7.64, 3.93], [2.96, 0.57, 11.67], [12.66, 14.16, 13.67], [11.39, 13.46, 8.23], [7.17, 9.28, 0.98], [0.31, 3.64, 10.87], [2.19, 3.45, 14.14], [12.9, 14.44, 9.23], [0.72, 8.46, 5.55], [9.61, 13.07, 14.41], [1.14, 14.41, 0.19], [11.04, 9.98, 5.07], [4.25, 9.35, 14.37], [2.47, 7.23, 11.94], [11.34, 4.63, 10.46], [7.12, 11.26, 11.82], [6.03, 8.26, 11.38], [7.15, 5.13, 12.22], [9.07, 10.67, 12.26], [10.69, 14.18, 13.08], [6.33, 14.28, 13.85], [11.52, 7.79, 13.33], [0.39, 9.69, 10.51], [12.89, 10.49, 4.46], [10.24, 12.97, 3.46], [3.44, 10.92, 11.52], [10.26, 11.33, 10.77], [3.27, 9.8, 8.07], [12.54, 6.83, 4.03], [13.54, 5.73, 0.78], [2.37, 1.72, 8.63], [8.7, 1.43, 4.32], [10.55, 7.79, 0.54], [11.98, 1.35, 10.36], [1.55, 12.87, 9.16], [5.32, 5.37, 13.08], [12.51, 11.51, 1.22], [4.64, 13.3, 14.48], [8.63, 6.68, 3.01], [13.8, 3.53, 7.69], [13.62, 4.63, 13.67], [10.16, 4.68, 14.14], [3.69, 2.25, 0.24], [2.43, 5.45, 8.56], [8.18, 8.48, 6.16], [11.66, 14.02, 4.49], [9.35, 2.88, 14.52]], "Te": [[1.53, 10.57, 2.56], [7.39, 6.7, 1.03], [4.51, 13.46, 7.15], [10.45, 0.42, 6.5], [2.11, 1.2, 6.28], [11.17, 5.59, 1.76], [0.73, 14.33, 3.37], [6.81, 13.62, 11.56], [10.21, 4.38, 6.43], [13.46, 11.42, 13.55], [13.29, 9.83, 8.77], [3.1, 11.33, 6.02], [13.88, 7.5, 7.4], [14.47, 2.21, 14.13], [4.73, 6.21, 2.07], [4.87, 2.56, 3.82], [11.05, 7.49, 5.69], [13.85, 8.6, 13.81], [9.59, 10.06, 8.72], [7.39, 2.75, 11.8], [12.36, 6.85, 10.08], [14.48, 14.07, 5.99], [8.85, 10.11, 2.39], [2.0, 10.65, 14.4], [8.42, 12.49, 6.0], [9.63, 7.58, 9.75], [9.12, 14.46, 1.84], [12.47, 1.29, 1.43], [12.68, 3.22, 3.58], [3.14, 12.86, 3.32], [4.19, 4.2, 5.99], [8.63, 3.82, 3.74], [3.69, 5.35, 11.04], [1.46, 6.1, 3.08], [5.32, 7.05, 9.45], [8.08, 5.01, 8.01], [0.91, 13.87, 11.25], [6.84, 2.38, 7.92], [0.89, 3.43, 3.47], [7.26, 3.18, 1.26], [7.26, 10.12, 4.74], [6.7, 12.03, 8.14], [13.18, 9.34, 2.18], [6.01, 6.27, 5.78], [6.37, 0.5, 4.92]]}}, "density": {"method": "The volume that VASP's r²SCAN+rVV10 gave after the learned potential's quench.", "known_error": "It was about 4% under the measured density in 32 chalcogenide glasses and films.", "g_per_cm3": 4.15}, "thermal_conductivity": {"method": "Calculated by the harmonic theory of Allen and Feldman, in r²SCAN+rVV10 without spin, by our plane-wave PAW DFT code. That relaxed the cell's atoms again at its volume, to 0.003 eV/Å, and found its force constants by perturbation theory, at 300 eV and Γ. They were interpolated to 4×4×4 wavevectors. The long-ranged forces of the Born charges are left out in this cell, where the filled and empty levels at that k-point, which may be a defect's, lie within 0.5 eV, and the levels there are smeared by 0.05 eV. A mode's diffusivity sums its couplings to the others by the heat flux, and we gave that sum's delta function a Gaussian's standard deviation of 0.41 meV, which is four spacings of the lower half of the modes. The modes have Bose–Einstein statistics, and the structure is frozen at every temperature. Anharmonicity, the long free paths of sound waves, any electrons' heat and a film's interfaces are left out.", "known_error": "It usually reads low, and it failed its check on changes. For about 35 chalcogenide glasses and films at room temperature, it gave a median of about 0.75 of the measured value, and 0.6 to 1.15 for eight in ten. Most bulk selenides read about 0.7, as did Ge₂Sb₂Te₅, the best-measured film, while one laboratory's films and two Te-rich glasses mostly read high. It followed the changes among bulk Ge–Ga–Se glasses, but among like tellurides it did worse than assuming none. Other temperatures are unchecked, and many such glasses soften or crystallise below 600 K.", "at_300_k_w_per_m_k": 0.135, "along_x_y_and_z_at_300_k_w_per_m_k": [0.134, 0.144, 0.128], "by_temperature_w_per_m_k": {"100 K": 0.125, "150 K": 0.131, "200 K": 0.133, "250 K": 0.134, "300 K": 0.135, "400 K": 0.136, "500 K": 0.136, "600 K": 0.136}}, "notes_on_the_results": {"remarks": ["One melt gave no relaxation. The relaxation stalled."]}, "run_times": ["r²SCAN+rVV10 relaxation, perturbation theory and Allen–Feldman sums in our DFT code (100 atoms): 683 s on 16 vCPUs (AMD EPYC)."]}